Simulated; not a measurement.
{"formula": "K3OI", "space_group": "Pm-3m", "property": "point defect", "of": {"defect": "N on O's site"}, "method": {"name": "HSE06 supercell at one k-point, with the atoms held where r²SCAN+rVV10 left them after a search in PBEsol, and corrected for its size", "program": "VASP 6.6.1, with our DFT code for the band gap and the permittivities, and pydefect 0.10.1 for the correction"}, "notes": ["Charges from +1 to −1 were calculated, in a supercell of 50 atoms whose images lie 11.7 Å apart. There, at one mean-value k-point, away from Γ, VASP relaxed nine defect structures with PBEsol, and then, with r²SCAN+rVV10, the best at each charge that the defect held. A relaxation stops, often at its first step in the second functional, once it is predicted to gain under 4 meV more in the first or 8 meV in the second, and that gain is counted. One that runs out of steps may have up to 50 meV left. The size correction (after Kumagai and Oba) uses a static permittivity of 7.8.", "VASP then ran HSE06 on three of the defect's structures and on the perfect cell, with the atoms held. Those are the states that were stable in r²SCAN or might become so, and the hybrid hasn't tested any other charge. The valence-band top is the perfect cell's highest level, moved by r²SCAN's step from its k-point to the true top, and the gap of 2.4 eV is HSE06's by our DFT code. These values leave out spin–orbit coupling, which hardly changes the ground state's gap.", "Each charge's spin was chosen at a k-point that splits degenerate levels, and in PBEsol unless another came close there, so a higher one may be the true one. Only the nearest neighbours are listed, so longer bonds may be left out.", "The remaining notes are on the crystal's structure and ground state.", "The gap in r²SCAN+rVV10 is typically 20 to 30% too narrow, by our tests."], "caution": "Some of these results are doubtful; see the notes after them.", "values": {"host_band_gap_eV": 2.37, "stable_charges": [1, 0], "transition_levels": [{"charges": "+1/0", "above_valence_band_eV": 0.75, "below_conduction_band_eV": 1.63}]}, "structure": {"cell": {"a": 5.25}, "sites": [["K", "3c", 0, 0.5, 0.5], ["O", "1b", 0.5, 0.5, 0.5], ["I", "1a", 0, 0, 0]], "relaxed_in": "r²SCAN+rVV10", "starting_structure": "a measured one from the Crystallography Open Database"}, "ground_state": {"method": "r²SCAN+rVV10", "program": "our DFT code", "energy_above_hull_meV_per_atom": 0, "magnetic_order": "none"}, "notes_on_the_results": {"notes": ["As the Fermi level rises through the gap, the defect's charge goes from +1 to 0. (+1/0) lies 0.75 eV above the valence-band top and 1.63 eV below the conduction-band bottom. No negative state was found to be stable in the gap (though the crossing (0/−1) lies only 0.37 eV inside the conduction band).", "Counting from the valence-band top, the study from r²SCAN+rVV10's energies, in the same gap, has (+1/0) at 0.76 eV.", "At a charge of 0, with one unpaired electron and 74% of the atoms' spin on one N, it has 6 K at 2.60 to 2.74 Å, where O had 6 K at 2.62 Å. At a charge of +1, with two unpaired electrons and 83% of the atoms' spin on one N, it has 6 K at 2.73 to 2.78 Å, where O had 6 K at 2.62 Å.", "At a charge of +1 at least one starting structure didn't settle, or rearranged the whole cell, and is left out.", "The remaining notes are on the crystal's structure and ground state.", "Learned potentials relaxed some other structures of this formula and put them higher, and DFT didn't calculate them, so one may still be lower."], "on_the_method": {"known_error": "Only two deep acceptors' levels were checked, which were 0.06 and 0.13 eV deeper than measured."}}, "run_times": {"this_property": ["Our DFT code, r²SCAN single point, 2 runs (5 atoms): 5 s (54 k-points) and 5 s (256 k-points) on 4 vCPUs (AMD EPYC).", "Our DFT code, r²SCAN single point with band energies, 2 runs (5 atoms, 54 k-points): 5 s (bands at 2 k-points) and 7 s (bands at 36 k-points) on 4 vCPUs (AMD EPYC).", "Our DFT code, HSE06 single point (5 atoms, 54 k-points): 9 s on 16 vCPUs (AMD EPYC).", "Our DFT code, r²SCAN single point with band energies (5 atoms, 128 k-points, bands at 4 k-points): 6 s on 4 vCPUs (AMD EPYC).", "Our DFT code, r²SCAN DFPT Γ-point phonons, permittivity and Born charges with their ground state (5 atoms, 5×5×5 k-mesh, further k-points of its own for the field's response): 32 s on 4 vCPUs (AMD EPYC).", "pydefect, finite-size charge corrections, 11 runs: 2 to 3 s each on 4 vCPUs (AMD EPYC), summing to 28 s.", "Its runs, timed or not, include those on the perfect crystal, and the semilocal search for the defect's structures."]}}